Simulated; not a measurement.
{"material": "amorphous SiO₂/largely crystalline HfO₂ with an oxide layer of 75% Nb and 25% Al", "family": "dipole layers between amorphous silica and largely crystalline hafnia", "design": {"dopant": "Nb", "codopant": "Al", "share": 25}, "added_cations_1e14_per_cm2": {"Al": 1.81, "Nb": 5.44}, "method": "Learned potentials made this structure. NEP89 quenched the two films, and PET-MAD relaxed them, and then, with every mass set to 25 u, melted the middle of the stack at 5000 K, held it at 3200 K for 4.5 ps, cooled it to 1400 K in 9 ps and then to 100 K, and relaxed it. r²SCAN at 500 eV (PAW, Γ point, dipole correction) then relaxed it for up to 12 steps, towards 0.12 eV/Å. Atoms tagged 0 stayed where the potentials put them, and those tagged 2 moved as one body. The undoped stacks' and crystalline oxides' values were calculated beforehand in the DFT code, with the same PAW files. A threshold shift is the vacuum step of a blank, which is the same stack with a layer of HfO₂, less this stack's.", "check_against_measurements": "This method missed its check: for six elements, differences between mean shifts were 0.32 V off, where 0.25 was allowed and predicting no change gives 0.44. That supports a large change's direction, and not its size. The other quantities are unchecked. Measured with Al alone, in other stacks: +40 mV for each 10¹⁴/cm² (Suarez-Segovia et al., IEEE Electron Device Letters), and +0.12 V for 0.56 nm of its oxide (Zheng et al., IEEE Transactions on Electron Devices, 2022). No measured shift was compared for Nb.", "limits": "There is no silicon channel, gate metal or fixed charge, and the layer was put at the interface by hand. The potentials have no explicit long-range electrostatics. PET-MAD's energies favour large dipoles more than r²SCAN's do, so it probably exaggerates differences between layers. The slab's free faces can set its gap. The melt's height is fixed by an assumed volume for each oxide, which the added thickness mostly repeats.", "note": "This is one small glass. Its step scatters from glass to glass by 0.6 to 1.2 V, depending on the layer, so only the mean of many is a prediction. A state's shares are as the DFT code divides it among the atoms, and another division would give other shares.", "zero_of_the_shifts": "The blank only adds HfO₂ to HfO₂, which should shift nothing, yet its vacuum step lies 0.26 ± 0.05 V from that of the stack with no layer, for an unknown cause. So the zero of these shifts is unsure by about that much, and those from the blank were mostly more negative than the measured ones. This layer's mean shift is negative from the blank and positive from the stack with no layer, so the calculation doesn't show which way it moves a threshold.", "threshold_shift_of_all_cells_V": {"mean": -0.023, "standard_error": 0.067, "cells": 127, "mean_from_the_stack_with_no_layer": 0.238}, "r2SCAN": {"vacuum_step_hafnia_less_silica_eV": -1.283, "slab_gap_eV": 3.371, "highest_filled_state_shares": {"O": 0.95, "Si": 0.0, "Hf": 0.04, "Nb": 0.0, "Al": 0.0}, "lowest_empty_state_shares": {"O": 0.29, "Si": 0.0, "Hf": 0.05, "Nb": 0.66, "Al": 0.0}, "threshold_shift_V": -0.508, "largest_force_left_eV_per_angstrom": 0.151, "dopants": {"Al": {"effective_coordination_number": 4.27, "oxygen_bond_angstrom": 1.805, "share_of_its_oxygens_on_Si": 0.25, "share_of_its_oxygens_on_Hf": 0.5}, "Nb": {"effective_coordination_number": 4.67, "oxygen_bond_angstrom": 1.925, "share_of_its_oxygens_on_Si": 0.19, "share_of_its_oxygens_on_Hf": 0.58}}, "Si_O_Si_bridges": 44, "oxygens_on_one_Si": 8, "O_O_bonds": 0}, "structure_from_the_learned_potentials": {"cell_angstrom": [10.5, 10.5, 29.0], "elements": "O O Si O Si O Si O O O O Si O Si O O Si O O O O O O Si O O O O Si O O O Si Si Si O O Si O O Si O Si O O Si Si O O Si O Si Si O Si Si O O O O O O O O O O O Si O O Si Si Hf O O Hf O Hf Hf O O O O O O Hf O Hf O O O O O Hf Hf O Hf Hf O O Hf Hf O O Hf Hf Hf O O Hf O Hf O O O O O O Hf Hf O O O Hf O Hf O O O O O O O O O O O O Hf O O O Hf Hf O O O Nb O O O O Nb Al Nb O O O O O O Nb Nb O Al O O O O Nb", "tags": "11100011000100101010111111001111011110100100110001010000101110011011010122222211221222221121222212211121121121211122221212121121112111112112112111111111111111111111111111", "positions_angstrom": [[7.015, 2.732, 10.158], [3.346, 5.596, 9.735], [0.174, 6.256, 12.33], [10.055, 2.446, 8.816], [4.059, 4.326, 5.866], [10.076, 6.903, 7.657], [2.475, 6.672, 10.535], [7.864, 1.41, 12.219], [9.13, 8.247, 5.779], [6.52, 6.773, 7.62], [8.006, 0.011, 5.711], [4.382, 8.879, 10.459], [5.602, 4.932, 5.8], [1.937, 6.441, 5.558], [1.406, 7.415, 9.57], [5.473, 0.71, 6.448], [6.475, 5.392, 11.893], [7.048, 4.171, 7.852], [7.389, 6.7, 12.05], [9.766, 10.467, 7.564], [9.089, 0.439, 10.114], [5.583, 8.104, 9.745], [3.503, 9.619, 9.301], [2.949, 0.635, 9.209], [4.754, 3.462, 9.194], [9.803, 7.215, 11.393], [3.003, 5.303, 5.02], [2.064, 6.485, 7.183], [8.723, 0.135, 11.692], [9.016, 0.896, 16.102], [1.981, 3.432, 9.311], [5.161, 5.619, 12.829], [3.913, 1.186, 6.292], [8.283, 7.715, 11.168], [6.302, 3.905, 9.298], [1.794, 3.698, 14.124], [1.625, 5.953, 11.692], [9.46, 9.825, 6.074], [6.287, 5.217, 10.28], [7.665, 1.368, 7.905], [1.809, 9.397, 5.815], [8.091, 7.651, 9.559], [6.841, 5.403, 6.797], [6.835, 9.361, 7.824], [7.933, 9.211, 11.64], [0.845, 2.374, 9.833], [6.793, 7.977, 8.679], [0.389, 10.054, 5.29], [3.007, 0.001, 5.582], [4.291, 0.958, 11.818], [3.948, 2.685, 5.573], [3.349, 4.211, 8.903], [1.074, 7.456, 8.018], [0.328, 6.162, 5.253], [9.141, 1.09, 8.58], [9.542, 6.713, 6.131], [5.046, 9.317, 16.787], [3.537, 4.511, 7.346], [4.882, 9.956, 11.566], [5.386, 2.047, 12.25], [10.046, 4.83, 12.724], [3.166, 1.264, 7.738], [1.465, 8.93, 7.378], [0.507, 2.584, 11.419], [3.441, 7.787, 11.193], [2.218, 7.992, 5.053], [1.399, 0.852, 9.598], [6.85, 2.546, 11.769], [8.254, 5.712, 6.017], [3.722, 1.433, 10.391], [6.946, 0.243, 6.954], [2.468, 0.625, 14.372], [9.909, 8.844, 23.543], [2.906, 2.347, 21.974], [8.155, 4.751, 23.97], [8.158, 0.937, 22.455], [9.904, 2.349, 21.971], [4.657, 0.937, 22.458], [4.645, 5.402, 18.58], [8.237, 1.229, 20.213], [2.906, 7.595, 21.958], [1.158, 9.989, 23.975], [8.397, 9.134, 19.944], [8.161, 9.993, 23.976], [9.908, 5.068, 22.155], [6.408, 8.846, 23.547], [6.406, 10.322, 22.166], [1.159, 6.182, 22.438], [8.38, 4.456, 16.557], [8.047, 3.838, 20.167], [4.654, 9.992, 23.98], [1.173, 8.99, 20.157], [9.913, 7.595, 21.955], [2.908, 3.6, 23.556], [6.407, 3.604, 23.551], [8.155, 2.307, 23.927], [3.014, 2.615, 19.863], [9.906, 3.601, 23.553], [9.909, 10.322, 22.159], [6.55, 9.992, 18.673], [2.694, 3.259, 16.009], [8.096, 5.289, 18.649], [4.659, 2.305, 23.931], [7.138, 3.998, 12.433], [6.595, 8.236, 19.97], [1.158, 0.936, 22.453], [9.794, 2.68, 19.926], [0.999, 6.382, 20.194], [1.157, 7.546, 23.914], [9.95, 7.869, 19.878], [1.158, 4.745, 23.971], [1.23, 5.138, 18.469], [0.927, 1.171, 14.386], [9.581, 6.805, 18.134], [6.408, 5.068, 22.15], [8.16, 7.553, 23.909], [6.403, 2.348, 21.971], [2.909, 5.065, 22.157], [2.942, 7.912, 19.836], [8.158, 6.186, 22.436], [7.963, 2.227, 17.97], [4.659, 4.749, 23.972], [8.166, 6.561, 20.318], [2.907, 8.844, 23.546], [1.178, 1.226, 20.404], [8.429, 0.219, 18.241], [1.153, 2.302, 23.928], [4.651, 6.506, 20.279], [4.64, 3.773, 19.989], [10.288, 1.489, 18.298], [6.409, 7.598, 21.957], [2.833, 6.51, 18.422], [1.316, 3.734, 19.896], [0.413, 7.108, 13.681], [8.02, 8.558, 16.661], [9.832, 4.212, 18.538], [4.661, 7.552, 23.909], [5.383, 1.664, 18.005], [6.411, 2.642, 19.603], [2.907, 10.32, 22.162], [10.147, 9.384, 18.105], [4.635, 1.147, 20.298], [4.658, 6.184, 22.436], [1.263, 0.045, 18.799], [3.125, 0.902, 12.925], [3.221, 1.446, 15.532], [4.213, 4.278, 15.217], [6.204, 7.941, 16.542], [4.687, 9.036, 19.932], [6.533, 7.01, 18.346], [0.926, 7.198, 16.537], [6.35, 4.348, 18.336], [4.647, 5.997, 14.653], [9.91, 0.21, 14.694], [9.367, 2.945, 16.663], [10.361, 9.12, 15.38], [3.067, 4.081, 17.92], [2.812, 1.337, 18.32], [3.032, 6.852, 14.535], [9.532, 2.913, 14.629], [6.072, 7.394, 14.752], [4.616, 0.054, 18.481], [1.457, 7.938, 14.952], [4.954, 6.297, 16.63], [9.784, 8.133, 16.851], [0.803, 3.679, 16.681], [2.88, 9.387, 18.313], [2.456, 9.538, 14.683], [9.717, 10.477, 12.945], [0.287, 3.154, 13.297]]}, "structure_after_r2SCAN": {"cell_angstrom": [10.5, 10.5, 29.0], "elements": "O O Si O Si O Si O O O O Si O Si O O Si O O O O O O Si O O O O Si O O O Si Si Si O O Si O O Si O Si O O Si Si O O Si O Si Si O Si Si O O O O O O O O O O O Si O O Si Si Hf O O Hf O Hf Hf O O O O O O Hf O Hf O O O O O Hf Hf O Hf Hf O O Hf Hf O O Hf Hf Hf O O Hf O Hf O O O O O O Hf Hf O O O Hf O Hf O O O O O O O O O O O O Hf O O O Hf Hf O O O Nb O O O O Nb Al Nb O O O O O O Nb Nb O Al O O O O Nb", "tags": "11100011000100101010111111001111011110100100110001010000101110011011010122222211221222221121222212211121121121211122221212121121112111112112112111111111111111111111111111", "positions_angstrom": [[7.021, 2.662, 10.142], [3.444, 5.636, 9.683], [0.301, 6.158, 12.256], [10.055, 2.446, 8.816], [4.059, 4.326, 5.866], [10.076, 6.903, 7.657], [2.549, 6.675, 10.504], [7.695, 1.192, 12.173], [9.13, 8.247, 5.779], [6.52, 6.773, 7.62], [8.006, 0.011, 5.711], [4.408, 8.886, 10.453], [5.602, 4.932, 5.8], [1.937, 6.441, 5.558], [1.461, 7.42, 9.56], [5.473, 0.71, 6.448], [6.612, 5.334, 11.857], [7.048, 4.171, 7.852], [7.474, 6.681, 12.036], [9.766, 10.467, 7.564], [9.1, 0.445, 10.099], [5.583, 8.08, 9.739], [3.519, 9.611, 9.294], [2.961, 0.62, 9.194], [4.786, 3.464, 9.199], [9.863, 6.857, 11.162], [3.003, 5.303, 5.02], [2.064, 6.485, 7.183], [8.857, 0.175, 11.692], [9.066, 0.989, 15.998], [2.013, 3.46, 9.243], [5.252, 5.515, 12.722], [3.913, 1.186, 6.292], [8.445, 7.632, 11.153], [6.342, 3.866, 9.296], [2.063, 3.559, 13.953], [1.755, 5.857, 11.632], [9.46, 9.825, 6.074], [6.416, 5.186, 10.249], [7.665, 1.368, 7.905], [1.809, 9.397, 5.815], [8.1, 7.75, 9.575], [6.841, 5.403, 6.797], [6.835, 9.361, 7.824], [8.448, 9.105, 11.819], [0.895, 2.391, 9.752], [6.793, 7.977, 8.679], [0.389, 10.054, 5.29], [3.007, 0.001, 5.582], [4.3, 0.976, 11.774], [3.948, 2.685, 5.573], [3.397, 4.228, 8.9], [1.074, 7.456, 8.018], [0.328, 6.162, 5.253], [9.141, 1.09, 8.58], [9.542, 6.713, 6.131], [5.204, 9.613, 16.471], [3.537, 4.511, 7.346], [4.947, 9.994, 11.512], [5.35, 2.1, 12.232], [10.249, 4.769, 12.826], [3.166, 1.264, 7.738], [1.465, 8.93, 7.378], [0.629, 2.636, 11.326], [3.464, 7.809, 11.207], [2.218, 7.992, 5.053], [1.408, 0.85, 9.553], [6.853, 2.472, 11.755], [8.254, 5.712, 6.017], [3.727, 1.448, 10.352], [6.946, 0.243, 6.954], [2.684, 0.623, 14.375], [10.067, 9.294, 23.213], [3.063, 2.796, 21.645], [8.312, 5.2, 23.64], [8.316, 1.386, 22.125], [10.061, 2.799, 21.642], [4.814, 1.386, 22.128], [4.79, 5.79, 18.332], [8.37, 1.692, 19.92], [3.064, 8.044, 21.628], [1.315, 10.438, 23.645], [8.537, 9.564, 19.633], [8.318, 10.443, 23.646], [10.065, 5.517, 21.826], [6.566, 9.295, 23.217], [6.564, 10.771, 21.836], [1.317, 6.632, 22.108], [8.562, 4.84, 16.22], [8.205, 4.28, 19.863], [4.812, 10.442, 23.651], [1.334, 9.437, 19.806], [10.07, 8.045, 21.626], [3.066, 4.05, 23.226], [6.564, 4.053, 23.221], [8.313, 2.757, 23.597], [3.135, 3.056, 19.518], [10.063, 4.051, 23.224], [10.066, 10.771, 21.83], [6.714, 10.397, 18.301], [2.861, 3.228, 16.013], [8.222, 5.716, 18.357], [4.816, 2.755, 23.602], [7.26, 3.918, 12.386], [6.745, 8.622, 19.635], [1.315, 1.385, 22.124], [9.97, 3.175, 19.628], [1.143, 6.827, 19.842], [1.315, 7.996, 23.584], [10.113, 8.304, 19.561], [1.315, 5.194, 23.642], [1.399, 5.577, 18.104], [1.164, 1.211, 14.598], [9.621, 7.239, 17.871], [6.565, 5.518, 21.82], [8.318, 8.002, 23.579], [6.56, 2.797, 21.641], [3.067, 5.515, 21.828], [3.118, 8.38, 19.52], [8.316, 6.635, 22.106], [8.065, 2.65, 17.663], [4.816, 5.199, 23.642], [8.291, 6.994, 20.012], [3.065, 9.293, 23.216], [1.401, 1.64, 20.059], [8.589, 0.638, 17.998], [1.311, 2.752, 23.598], [4.827, 6.962, 19.981], [4.8, 4.187, 19.726], [10.392, 1.927, 18.033], [6.567, 8.048, 21.627], [3.02, 6.977, 18.121], [1.427, 4.172, 19.611], [0.466, 7.268, 13.424], [8.097, 8.661, 16.154], [9.984, 4.673, 18.217], [4.819, 8.001, 23.579], [5.473, 2.102, 17.672], [6.566, 3.079, 19.31], [3.065, 10.769, 21.832], [10.286, 9.743, 17.773], [4.712, 1.554, 19.922], [4.816, 6.634, 22.107], [1.383, 0.488, 18.442], [3.089, 0.846, 12.824], [3.608, 1.473, 15.36], [4.327, 4.354, 15.217], [6.282, 8.182, 16.127], [4.87, 9.467, 19.598], [6.644, 7.39, 18.018], [1.005, 7.241, 16.342], [6.498, 4.744, 18.037], [4.675, 6.017, 14.48], [10.046, 0.423, 14.632], [9.487, 3.321, 16.413], [10.502, 9.257, 15.109], [3.199, 4.503, 17.738], [2.749, 1.955, 17.812], [3.002, 6.777, 14.311], [9.678, 2.892, 14.521], [5.974, 7.555, 14.386], [4.848, 0.43, 18.086], [1.554, 7.978, 14.757], [5.08, 6.527, 16.363], [9.826, 8.435, 16.556], [0.984, 3.973, 16.429], [3.064, 9.926, 18.018], [2.657, 9.525, 14.666], [9.957, 10.973, 12.848], [0.523, 3.06, 13.209]]}, "run_times": ["melt and quench of 2 cells with the learned potential PET-MAD, 64 runs (170 atoms): 2,141 to 6,332 s each on 4 vCPUs (AMD EPYC, Intel Xeon).", "r²SCAN relaxation, 128 runs (170 atoms): 119 to 1,205 s each on 16 vCPUs (AMD EPYC, Intel Xeon).", "HSE06 single point, 4 runs (170 atoms): 407 to 812 s each on 16 vCPUs (AMD EPYC)."]}